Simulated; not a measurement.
{"formula": "Zn2Cr3O8", "space_group": "P6_3mc", "property": "orbital make-up of the electronic states", "method": {"name": "r²SCAN+U (U = 1 eV on Cr), with Löwdin's projections of the states", "program": "our DFT code", "known_error": "In our tests on eleven compounds of Cr to Ni, VASP's U, which acts on other orbitals than our DFT code's, gave the d states 1 to 9 points more of the valence edge, in one made the lowest empty state another band's, and moved the d states' centre up by up to 0.4 eV and the anion's p down by up to 0.6 in the five where those were compared, while another choice of orbitals often changes a share by 10 to 60% of itself."}, "notes": ["Our DFT code projects the states on free atoms' orbitals, made orthogonal by Löwdin's method, and our own script averages over energy, so counts and shares are approximate.", "A shell's centre is the mean energy of the middle 80% of its filled states, over all its element's atoms, and its marks are the means around their 10% and 90% points. Its count includes its share of the bonds, so a formally empty shell has one too.", "What a shell has below the lowest energy that is counted, as in the 2s bands of N, O and F, is left out, so its count can be short.", "In our tests against measurement (in arXiv:1505.05245 and arXiv:2007.11150), r²SCAN put the d states of Zn and Cd 1.6 to 3.2 eV too high.", "Energies are from the valence-band top, and states are counted down to −12 eV, or −17 for Zn 3d. A shell may have gaps between its marks, so its centre is a mean and needn't be a level. Weight in a distant band can pull a mark far out, and the centre too.", "The U lowers the filled states of the shell that it acts on and raises the empty ones, so these figures depend on its size.", "The shares of the highest filled and the lowest empty state are means over any states that are degenerate with them. Those within 0.3 eV can differ, since a flatter band nearby can outweigh that state.", "The rest of the states lies in shells that aren't named, such as most elements' outer s, or in no orbital, as between the atoms. Most metals' empty p shells aren't projected on, so their neighbours' counts and shares take in part of that weight.", "The remaining notes are on the crystal's structure and ground state.", "r²SCAN+U can choose the wrong magnetic order, or give one to a crystal that really has none."], "caution": "The crystal's structure or ground state is in some doubt; see the notes after the results.", "values": {"filled_shells": {"Zn 3d": {"electrons_per_atom": 9.9, "centre_eV": -4.72, "lower_mark_eV": -5.9, "upper_mark_eV": -2.6}, "Cr 3d": {"electrons_per_atom": 3.9, "centre_eV": -3.03, "lower_mark_eV": -5.9, "upper_mark_eV": -0.4}, "O 2p": {"electrons_per_atom": 5.0, "centre_eV": -3.42, "lower_mark_eV": -5.9, "upper_mark_eV": -1.0}}, "shares_within_0.3_eV_of_the_valence_band_top_percent": {"O 2p": 48, "Cr 3d": 44, "Zn 3d": 3, "the rest": 5}, "shares_within_0.3_eV_of_the_conduction_band_bottom_percent": {"Cr 3d": 57, "O 2p": 38, "Zn 3d": 1, "the rest": 4}, "shares_of_the_highest_filled_state_percent": {"Cr 3d": 47, "O 2p": 46, "Zn 3d": 2, "the rest": 4}, "shares_of_the_lowest_empty_state_percent": {"Cr 3d": 58, "O 2p": 37, "Zn 3d": 1, "the rest": 5}, "other_spins_edge_below_the_valence_band_top_eV": 0.6, "other_spins_edge_above_the_conduction_band_bottom_eV": 2.01, "top_and_bottom_have_opposite_spins": false}, "structure": {"cell": {"a": 5.782, "c": 9.327}, "sites": [["Zn", "2b", "1/3", "2/3", 0], ["Zn", "2b", "1/3", "2/3", 0.3973], ["Cr", "6c", 0.1626, 0.8374, 0.6811], ["O", "2a", 0, 0, 0.0719], ["O", "2b", "1/3", "2/3", 0.7913], ["O", "6c", 0.1623, 0.8377, 0.2759], ["O", "6c", 0.4813, 0.5187, 0.5617]], "relaxed_in": "r²SCAN+U (U = 1 eV on Cr)", "starting_structure": "a calculated one from the Materials Project"}, "ground_state": {"method": "r²SCAN+U", "program": "our DFT code", "energy_above_hull_meV_per_atom": 71, "magnetic_order": "ferromagnetic"}, "notes_on_the_results": {"notes": ["The remaining notes are on the crystal's structure and ground state.", "The electrons with a U may settle in several states, and this is the lowest that a search found in this cell.", "In our tests on oxides of tetravalent or pentavalent Cr, so narrow a gap in r²SCAN with a U was typically a quarter of HSE06's. So it may be several times too narrow, though the only one that we could set against measurement was too wide."]}, "run_times": {"this_property": ["Our DFT code, r²SCAN+U single point with density of states (26 atoms, 144 k-points, 726-point k-mesh for the density of states, spin-polarised): 87 s on 16 vCPUs (AMD EPYC)."]}}